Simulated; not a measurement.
{"formula": "Hf2ZrN", "space_group": "Cmmm", "property": "orbital make-up of the electronic states", "method": {"name": "r²SCAN, with Löwdin's projections of the states", "program": "our DFT code", "known_error": "In our tests on 61 crystals, our DFT code and VASP agreed within 0.05 eV on a centre and 1 point on a share nine times in ten, but another choice of orbitals often changes a share by 10 to 60% of itself, and typically moves a centre by 0.1 eV, or by 0.3 for an early metal's d and 0.7 for a metal's p."}, "notes": ["Our DFT code projects the states on free atoms' orbitals, made orthogonal by Löwdin's method, and our own script averages over energy, so counts and shares are approximate.", "A shell's centre is the mean energy of the middle 80% of its filled states, over all its element's atoms, and its marks are the means around their 10% and 90% points. Its count includes its share of the bonds, so a formally empty shell has one too.", "What a shell has below the lowest energy that is counted, as in the 2s bands of N, O and F, is left out, so its count can be short.", "Energies are from the Fermi level, and states are counted down to −12 eV. A shell may have gaps between its marks, so its centre is a mean and needn't be a level. Weight in a distant band can pull a mark far out, and the centre too.", "Densities of states are of both spins, and are converged to about 5%, except beside narrow peaks and in dips. Those at the Fermi level are averaged over about 0.1 eV, so beside a steep edge they take in its tail.", "The rest of the states lies in shells that aren't named, such as most elements' outer s, or in no orbital, as between the atoms. Most metals' empty p shells aren't projected on, so their neighbours' counts and shares take in part of that weight.", "These states are calculated without spin–orbit coupling, which would split Hf 5d."], "values": {"filled_shells": {"Hf 5d": {"electrons_per_atom": 2.9, "centre_eV": -1.92, "lower_mark_eV": -5.4, "upper_mark_eV": -0.4}, "Zr 4d": {"electrons_per_atom": 2.8, "centre_eV": -1.52, "lower_mark_eV": -4.6, "upper_mark_eV": -0.4}, "N 2p": {"electrons_per_atom": 4.1, "centre_eV": -5.03, "lower_mark_eV": -6.0, "upper_mark_eV": -2.9}}, "states_at_the_fermi_level_per_eV_per_atom": 0.4, "mean_states_per_eV_per_atom_in_ranges_from_the_fermi_level": {"−1.5 to 0 eV": 0.92, "−0.3 to 0 eV": 0.52, "0 to 0.3 eV": 0.36, "0 to 1.5 eV": 0.47}, "shares_at_the_fermi_level_percent": {"Hf 5d": 51, "Zr 4d": 33, "N 2p": 4, "the rest": 12}, "states_at_the_fermi_level_per_eV_per_atom_of_its_element": {"Hf 5d": 0.4, "Zr 4d": 0.52, "N 2p": 0.062}}, "structure": {"cell": {"a": 4.859, "b": 9.08, "c": 3.2}, "sites": [["Hf", "4i", 0, 0.1615, 0], ["Zr", "2c", 0.5, 0, 0.5], ["N", "2d", 0, 0, 0.5]], "relaxed_in": "r²SCAN", "starting_structure": "a calculated one, made by putting other elements into a structure from the Materials Project or the Crystallography Open Database and relaxing it with the learned potential PET-OMat"}, "ground_state": {"method": "r²SCAN", "program": "our DFT code", "energy_above_hull_meV_per_atom": 6, "magnetic_order": "none"}, "notes_on_the_results": {"notes": ["Within 1.5 eV of the Fermi level the density of states, per eV and atom and averaged over about 0.1 eV, is highest (1.29) at −1.10 eV. It stays above half of that from −1.88 to −0.28 eV. Within 1.5 eV of the Fermi level it is lowest (0.37) at +0.15 eV."]}, "run_times": {"this_property": ["Our DFT code, r²SCAN single point with density of states (4 atoms, 704 k-points, 4,500-point k-mesh for the density of states): 29 s on 4 vCPUs (AMD EPYC)."]}}